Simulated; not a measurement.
{"series": "Guests making the same hops into vacancies of amorphous Mo₂C, in which only the guest changes", "guest": "Sn", "host": "amorphous Mo₂C", "what": "One Sn atom on a site of Mo, hopping into a vacancy of that site's element beside it. A real glass needn't diffuse by vacancies, which can close up, above all when it's warm.", "method": "Plane-wave PAW DFT in our DFT code, in neutral cells at the host's own lattice, with a Gaussian smearing of 0.1 eV and no vibrational terms. r²SCAN relaxed the atoms to about 0.025 eV/Å, and ran climbing-image elastic bands to 0.06, at the one k-point (¼, ¼, ¼) and without the program's default test that a top has only one unstable direction. Its energies are single points with a search for lower electronic states, on a shifted 2×2×2 mesh, with a smooth cutoff centred on 510 eV, and are extrapolated to no smearing. PBEsol and RPBE have the same structures, scaled to the host's volume in that functional, with no relaxation or search of their own, so a very low barrier can come out negative. They start from r²SCAN's state, or for a foreign guest from V to Ni afresh, with a moment on it.", "search": "The learned potential PET-MAD-S 1.6 tried 24 random vacancies, each with up to three of its nearest like atoms. 24 stayed open at both ends of a hop with a barrier, and each took its easiest such hop. r²SCAN ran 12 of them for the host's own atom, and these are among those that it confirmed. So they aren't a fair sample of all its sites, and probably favour that atom over a guest. A guest starts from that atom's band. The potential also relaxed three bowed paths for it, and r²SCAN ran the lowest that went another way, if that was about as low. Other neighbours' hops, and the vacancy's way back round the guest, weren't tried.", "definitions": "The substitution energy is that of exchanging a host atom for the guest, with both elements as reservoirs. It and the binding count from any lower state to which the host relaxed once its atom was put back (host_settled_by_eV). A vacancy's formation energy is against its own element too. The binding is positive where the guest makes the vacancy cheaper to form. The barrier is the path's top over its start. The activation over the host's own atom is the guest's barrier, less that atom's on the same hop and less the binding. An element's reference is its crystal, relaxed in each functional: white (β) Sn; body-centred cubic Mo. A rate is (kT/h) exp(−barrier/kT), with that prefactor assumed, for a guest that is already at the start. It ignores the hop back, and so is no rate of diffusion. Neighbours lie within 0.45 Å of the sum of the two covalent radii. Charges and volumes are Bader's, and are null where the program warned of unstable basins at or beside the guest, and for Be, whose charges proved erratic. Moments are Hirshfeld's, and in a host that is otherwise no magnet a small one on the cell alone may be an artefact. atoms_near lists those within 3.6 Å of the guest, by their x, y and z from it in Å. band is at the one k-point, and gives each image's distance of the guest from its start in Å, and its energy in eV. Of the other bands, an unfinished one was usually stopped as too high, so its top is no saddle, and one to no well ends under 0.05 eV below its top. band's_warnings are the program's own codes. estimated_change_at_a_relaxed_volume_eV comes from the pressures and the bulk modulus, and isn't included in any value.", "lab_check": "This sort of host hasn't been checked. In metallic glasses, changes between guests in the main method's mean activation over the host's own atom missed those in measured activation energies of diffusion by 105% of their size.", "known_errors": "Sites differ, and one guest's barriers in one host scatter by a median 60% of their mean. A missed path leaves a barrier too high. Twice as many bowed paths from another seed moved 48 barriers by a mean of 0.000 eV (0.0% of their mean size). Going from the one k-point to the mesh moved 1309 barriers of voids and vacancies by a mean of 0.05 eV (5% of their mean size), and a 3×3×3 mesh then moved 16 voids' barriers by a mean of 0.02 eV (1% of their mean size). VASP's r²SCAN, on the same structures, differed from 23 barriers by a mean of 0.005 eV (0.5% of their mean size). The test of a top's order left 13 voids' barriers unchanged, 12 of them in metallic glasses. Three more, in trial cells of nitrides, gave no comparison, as the repeat found a lower start. No larger cell was tried.", "the_host": {"cells": "3 periodic cells with no surface, chosen from four or five for a low energy and no strong Bragg peak, though so small a cell can be partly ordered or demixed. Learned potentials quenched them from the melt (NEP89, under 1 GPa, at about 40 and 200 K/ps). The learned PET-MAD-S 1.6 annealed each briefly and kept whichever of 470 or more local disturbances, swaps of unlike atoms among them, lowered it, and r²SCAN relaxed it to about zero stress. Such a glass can still settle further, and a deposited film can be more porous, less pure or crystalline.", "atoms_in_a_cell": {"C": 36, "Mo": 72}, "in_r²SCAN_without_spin": {"density_g_cm3": 9.02, "one_cell's_rough_bulk_modulus_GPa": 280, "states_at_the_Fermi_level_per_eV_and_atom": 0.53, "mean_Bader_charges_e": {"C": -1.48, "Mo": 0.74}}}, "over_the_hops": {"on_Mo_sites": {"substitution_energy_eV": {"count": 4, "mean": {"r²SCAN": 1.35, "PBEsol": 1.35, "RPBE": 1.42}, "r²SCAN's_range": [0.78, 2.31], "r²SCAN's_standard_error": 0.36, "methods'_agreement_beyond_0.05_eV": {"on_each_member's_sign": {"agree": 4, "disagree": 0}, "on_each_pair's_order": {"agree": 5, "disagree": 0, "too_close_to_tell": 1}}}, "binding_to_the_vacancy_eV": {"count": 3, "mean": {"r²SCAN": 0.45, "PBEsol": 0.51, "RPBE": 0.46}, "r²SCAN's_range": [0.4, 0.48], "r²SCAN's_standard_error": 0.03, "methods'_agreement_beyond_0.05_eV": {"on_each_member's_sign": {"agree": 3, "disagree": 0}, "on_each_pair's_order": {"agree": 1, "disagree": 0, "too_close_to_tell": 2}}}, "barrier_eV": {"count": 2, "mean": {"r²SCAN": 0.6, "PBEsol": 0.57, "RPBE": 0.51}, "r²SCAN's_range": [0.3, 0.91], "r²SCAN's_standard_error": 0.3, "methods'_agreement_beyond_0.05_eV": {"on_each_member's_sign": {"agree": 2, "disagree": 0}, "on_each_pair's_order": {"agree": 1, "disagree": 0}}}, "activation_over_the_host's_own_atom_eV": {"count": 2, "mean": {"r²SCAN": -0.99, "PBEsol": -1.09, "RPBE": -1.05}, "r²SCAN's_range": [-1.75, -0.24], "r²SCAN's_standard_error": 0.75, "methods'_agreement_beyond_0.05_eV": {"on_each_member's_sign": {"agree": 2, "disagree": 0}, "on_each_pair's_order": {"agree": 1, "disagree": 0}}}}}, "hops": [{"hop": 1, "cell": 1, "between_sites_of": "Mo", "no_barrier": "From both sites the guest relaxed to within 1 Å of one place, so it makes no hop between them.", "substitution_energy_eV": {"r²SCAN": 0.78, "PBEsol": 0.75, "RPBE": 0.89}, "binding_to_the_vacancy_eV": {"r²SCAN": 0.46, "PBEsol": 0.5, "RPBE": 0.44}, "barrier_of_the_host's_own_atom_eV": {"r²SCAN": 0.32, "PBEsol": 0.25, "RPBE": 0.34}, "vacancy's_formation_energy_with_no_guest_eV": {"r²SCAN": 1.56, "PBEsol": 1.97, "RPBE": 1.5}, "in_r²SCAN": {"with_no_vacancy": {"distance_from_the_site_Å": 0.3, "neighbours": {"C": {"count": 1, "shortest_Å": 2.5, "mean_Å": 2.5}, "Mo": {"count": 9, "shortest_Å": 2.64, "mean_Å": 2.81}}, "charge_e": -0.02, "volume_Å³": 17.7, "moment_μB": 0.0}, "at_the_start": {"neighbours": {"C": {"count": 1, "shortest_Å": 2.28, "mean_Å": 2.28}, "Mo": {"count": 8, "shortest_Å": 2.71, "mean_Å": 2.86}}, "charge_e": 0.11, "volume_Å³": 19.7, "moment_μB": 0.0, "atoms_near": "C 1.04 0.95 1.79; Mo 0.08 1.76 -2.07; Mo 0.59 -1.28 2.38; Mo -1.59 -0.66 -2.22; Mo 2.20 -1.77 -0.08; C -2.31 -1.62 -0.47; Mo 2.02 2.06 0.01; Mo -0.69 -2.80 0.19; Mo 1.88 -0.36 -2.29; Mo -2.38 -0.82 1.65; C -1.45 2.77 -0.98; Mo 2.91 0.16 1.95"}}}, {"hop": 2, "cell": 1, "between_sites_of": "Mo", "barrier_eV": {"r²SCAN": 0.3, "PBEsol": 0.33, "RPBE": 0.23}, "end_over_start_eV": {"r²SCAN": -0.09, "PBEsol": 0.01, "RPBE": -0.14}, "substitution_energy_eV": {"r²SCAN": 2.31, "PBEsol": 2.41, "RPBE": 2.4}, "binding_to_the_vacancy_eV": {"r²SCAN": 0.48, "PBEsol": 0.64, "RPBE": 0.51}, "activation_over_the_host's_own_atom_eV": {"r²SCAN": -1.75, "PBEsol": -1.88, "RPBE": -1.84}, "barrier_of_the_host's_own_atom_eV": {"r²SCAN": 1.57, "PBEsol": 1.57, "RPBE": 1.57}, "vacancy's_formation_energy_with_no_guest_eV": {"r²SCAN": 2.3, "PBEsol": 2.8, "RPBE": 2.22}, "log10_of_the_hop's_rate_per_s": {"100 °C": {"r²SCAN": 8.8, "PBEsol": 8.4, "RPBE": 9.7, "spread": 1.3}, "400 °C": {"r²SCAN": 10.9, "PBEsol": 10.7, "RPBE": 11.4, "spread": 0.7}}, "in_r²SCAN": {"with_no_vacancy": {"distance_from_the_site_Å": 0.3, "neighbours": {"C": {"count": 1, "shortest_Å": 2.37, "mean_Å": 2.37}, "Mo": {"count": 11, "shortest_Å": 2.75, "mean_Å": 2.94}}, "charge_e": 0.24, "volume_Å³": 16.8, "moment_μB": 0.0}, "at_the_start": {"neighbours": {"C": {"count": 2, "shortest_Å": 2.39, "mean_Å": 2.49}, "Mo": {"count": 8, "shortest_Å": 2.75, "mean_Å": 2.93}}, "charge_e": 0.56, "volume_Å³": 17.7, "moment_μB": 0.0, "atoms_near": "C -1.63 1.67 -0.53; C 1.74 -0.58 1.83; C -0.63 -1.44 -2.17; Mo 2.74 0.22 0.11; C -1.22 -0.36 2.44; Mo -2.36 -0.27 -1.41; Mo -1.41 1.80 1.68; Mo -0.96 -2.65 -0.42; Mo 1.25 2.43 0.94; Mo 1.63 -2.51 0.53; Mo 1.61 -1.62 -2.05; C 2.32 2.09 -0.79; Mo -3.01 -0.40 1.21; Mo 0.42 0.91 3.36; Mo 0.55 -1.78 3.07"}, "at_the_top": {"neighbours": {"C": {"count": 1, "shortest_Å": 2.22, "mean_Å": 2.22}, "Mo": {"count": 6, "shortest_Å": 2.71, "mean_Å": 2.91}}, "charge_e": 0.65, "volume_Å³": 18.8, "moment_μB": 0.0, "atoms_near": "C -2.01 0.70 0.65; C -0.75 -1.93 -1.63; Mo -2.50 -0.68 -0.81; Mo 2.65 -0.16 0.71; Mo 1.16 2.07 1.54; Mo 1.47 -1.98 -1.44; C 2.28 1.74 -0.18; C 1.52 -0.99 2.30; Mo -1.40 1.38 2.43; Mo -1.06 -3.03 0.17; C -0.70 1.34 -3.07; C -1.30 -0.77 3.08; Mo 1.55 -2.85 1.14; Mo -0.98 -0.70 -3.25; C 3.29 -0.90 -1.15"}, "moving_most_across_the_top": "the guest", "at_the_end": {"neighbours": {"C": {"count": 1, "shortest_Å": 2.3, "mean_Å": 2.3}, "Mo": {"count": 9, "shortest_Å": 2.8, "mean_Å": 3.09}}, "charge_e": 0.52, "volume_Å³": 19.1, "moment_μB": 0.0}, "jump_Å": 1.63, "neighbours_left_behind": 4, "other_atoms_that_moved_over_1_Å": ["C 1.1"], "band": [[0.0, 0.0], [0.0, 0.07], [0.1, 0.2], [0.5, 0.34], [0.7, 0.38], [1.0, 0.32], [1.5, 0.09], [1.6, 0.05]], "moved_with_spin": false, "rise_in_the_cell's_pressure_from_start_to_top_GPa": 0.62, "estimated_change_at_a_relaxed_volume_eV": {"barrier": -0.02}}, "notes_on_the_results": {"doubts": ["At the end, a host atom lies over 1 Å from its place in the hop of the host's own atom."]}}, {"hop": 3, "cell": 2, "between_sites_of": "Mo", "no_barrier": "From both sites the guest relaxed to within 1 Å of one place, so it makes no hop between them.", "no_binding": "The guest's places with and without the vacancy are 1.7 Å apart, so the difference between two sites might count as binding.", "doubts": ["At the start, the guest lies over 1 Å from its place in the hop of the host's own atom."], "substitution_energy_eV": {"r²SCAN": 0.79, "PBEsol": 0.69, "RPBE": 0.78}, "barrier_of_the_host's_own_atom_eV": {"r²SCAN": 0.85, "PBEsol": 0.68, "RPBE": 0.78}, "vacancy's_formation_energy_with_no_guest_eV": {"r²SCAN": 2.46, "PBEsol": 2.88, "RPBE": 2.36}, "in_r²SCAN": {"with_no_vacancy": {"distance_from_the_site_Å": 0.2, "neighbours": {"Mo": {"count": 10, "shortest_Å": 2.73, "mean_Å": 2.9}}, "charge_e": -0.08, "volume_Å³": 18.7, "moment_μB": 0.0}, "at_the_start": {"neighbours": {"Mo": {"count": 7, "shortest_Å": 2.7, "mean_Å": 2.86}}, "charge_e": 0.23, "volume_Å³": 19.4, "moment_μB": 0.0, "atoms_near": "Mo 2.56 -0.60 0.60; C -2.69 0.44 -0.36; Mo -2.02 1.23 1.41; C -0.06 -2.36 -1.43; Mo -1.51 1.73 -1.58; Mo 0.39 -2.73 0.64; Mo -0.68 -0.74 2.66; Mo 2.25 1.23 -1.41; C -1.21 -0.01 -2.68; Mo 1.78 -1.61 -2.07; C 2.62 1.58 0.90; C 0.52 2.37 -2.14; C -0.06 1.33 3.21; Mo 1.91 0.72 2.86; Mo -3.20 -1.43 0.56"}}}, {"hop": 4, "cell": 3, "between_sites_of": "Mo", "barrier_eV": {"r²SCAN": 0.91, "PBEsol": 0.81, "RPBE": 0.79}, "end_over_start_eV": {"r²SCAN": -0.05, "PBEsol": -0.16, "RPBE": -0.1}, "substitution_energy_eV": {"r²SCAN": 1.53, "PBEsol": 1.53, "RPBE": 1.62}, "binding_to_the_vacancy_eV": {"r²SCAN": 0.4, "PBEsol": 0.4, "RPBE": 0.43}, "activation_over_the_host's_own_atom_eV": {"r²SCAN": -0.24, "PBEsol": -0.3, "RPBE": -0.25}, "barrier_of_the_host's_own_atom_eV": {"r²SCAN": 0.75, "PBEsol": 0.71, "RPBE": 0.61}, "vacancy's_formation_energy_with_no_guest_eV": {"r²SCAN": 1.33, "PBEsol": 1.71, "RPBE": 1.27}, "log10_of_the_hop's_rate_per_s": {"100 °C": {"r²SCAN": 0.6, "PBEsol": 1.9, "RPBE": 2.2, "spread": 1.6}, "400 °C": {"r²SCAN": 6.3, "PBEsol": 7.1, "RPBE": 7.2, "spread": 0.9}}, "in_r²SCAN": {"with_no_vacancy": {"distance_from_the_site_Å": 0.3, "neighbours": {"C": {"count": 1, "shortest_Å": 2.49, "mean_Å": 2.49}, "Mo": {"count": 10, "shortest_Å": 2.6, "mean_Å": 2.86}}, "charge_e": 0.15, "volume_Å³": 16.5, "moment_μB": 0.0}, "at_the_start": {"neighbours": {"C": {"count": 2, "shortest_Å": 2.48, "mean_Å": 2.52}, "Mo": {"count": 9, "shortest_Å": 2.59, "mean_Å": 2.87}}, "charge_e": 0.23, "volume_Å³": 17.4, "moment_μB": 0.0, "atoms_near": "C 1.20 2.16 0.19; C -0.98 0.51 2.30; Mo 1.46 -2.04 0.66; Mo -0.50 2.30 -1.30; C 2.11 -1.08 -1.28; Mo -2.53 0.42 0.85; Mo -1.52 -0.15 -2.33; Mo 2.74 0.55 -0.23; Mo -1.72 -2.33 -0.48; Mo -0.99 -1.54 2.38; Mo 0.64 -2.27 -2.07; Mo 1.48 0.39 -2.79; C -2.78 -1.65 1.27; Mo -0.96 2.58 2.32"}, "at_the_top": {"neighbours": {"C": {"count": 2, "shortest_Å": 2.17, "mean_Å": 2.26}, "Mo": {"count": 8, "shortest_Å": 2.7, "mean_Å": 2.93}}, "charge_e": 0.41, "volume_Å³": 19.0, "moment_μB": 0.0, "atoms_near": "C -1.77 -0.09 1.25; C 0.88 1.71 -1.33; Mo 0.77 -2.52 -0.59; Mo 2.22 0.00 -1.54; Mo -1.56 2.04 1.16; Mo -1.55 -2.16 1.19; Mo 2.00 2.15 0.47; Mo -2.97 -0.18 -0.43; Mo -1.05 1.60 -2.49; Mo -0.69 0.14 3.14; C 1.49 -1.61 -2.49; C 3.46 0.50 0.26; Mo 3.09 -1.57 0.67; Mo 0.91 -2.19 2.65"}, "moving_most_across_the_top": "the guest", "at_the_end": {"neighbours": {"C": {"count": 1, "shortest_Å": 2.35, "mean_Å": 2.35}, "Mo": {"count": 9, "shortest_Å": 2.67, "mean_Å": 2.9}}, "charge_e": 0.3, "volume_Å³": 17.3, "moment_μB": 0.0}, "jump_Å": 2.64, "neighbours_left_behind": 7, "other_atoms_that_moved_over_1_Å": [], "band": [[0.0, 0.0], [0.3, 0.16], [0.9, 0.64], [1.4, 0.88], [1.8, 0.7], [2.5, 0.03], [2.6, -0.1]], "moved_with_spin": false, "rise_in_the_cell's_pressure_from_start_to_top_GPa": 0.06, "estimated_change_at_a_relaxed_volume_eV": {"barrier": 0.0}}}], "run_times": ["r²SCAN relaxations and elastic bands in our DFT code, for a hop into a vacancy, 4 runs (107 atoms): 26 to 34 s each on one H200.", "searches for lower electronic states, and single points in r²SCAN, PBEsol and RPBE, in our DFT code, 5 runs (107 to 108 atoms): 27 to 96 s each on one H200.", "a search for paths on the learned potential PET-MAD-S 1.6, 4 runs (107 atoms): 40 to 472 s each on 4 vCPUs (AMD EPYC, Intel Xeon).", "r²SCAN relaxations and elastic bands in our DFT code, for a hop into a vacancy, 4 runs (107 atoms): 14 to 28 s each on one H100.", "searches for lower electronic states, and single points in r²SCAN, PBEsol and RPBE, in our DFT code, 10 runs (107 to 108 atoms): 28 to 84 s each on one H100.", "r²SCAN relaxations in our DFT code, of a guest on the host's site, 4 runs (108 atoms): 147 to 216 s each on 8 vCPUs (AMD EPYC 9755, Intel Xeon).", "r²SCAN relaxation of an element's crystal in our DFT code, 2 runs (1 to 2 atoms): 9 to 33 s each on 8 vCPUs (AMD EPYC).", "PBEsol relaxation of an element's crystal in our DFT code, 2 runs (1 to 2 atoms): 7 to 26 s each on 8 vCPUs (AMD EPYC).", "RPBE relaxation of an element's crystal in our DFT code, 2 runs (1 to 2 atoms): 6 to 28 s each on 8 vCPUs (AMD EPYC)."]}